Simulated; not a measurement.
{"subject": "A step of wet etching: the Si–H bond of Si(SiH₃)(OH)₂–H, attacked in water by F⁻, with 3 further water molecules", "context": "The cluster is a free molecule that stands for one site of silicon, with no lattice to hold it. The etchant is met in ammonium fluoride and buffered HF. Clusters and etchants are crossed systematically, so this needn't be a workable etch, and one step's rate isn't a film's etch rate.", "cluster_smiles": "O[Si:1](O)([SiH3])[H:2]", "etchant_smiles": "[F-:3]", "numbered_atoms": "1 is the centre, 2 leaves it, and 3 or an atom like it attacks. Protons on N, O, S and halogens are free to move, so the names are of the starting forms.", "total_charge": -1, "method": {"search": "A learned potential (OrbMol-v2), with a correction for the solvent that we fitted to DFT, searched at random for the complexes, intermediates and saddles, with protons passing directly or by way of the other molecules. It kept only paths on which the named etchant breaks the named bond, though a water may bind the centre too, and which leave the cluster's other bonds whole. So an attack by another of the molecules, on another bond or on a capping group may be faster. Most of that search ran on a quicker network that we taught to copy the potential, which then refined the lowest. All structures are closed shells, so no path by way of radicals, or of the solid's own electrons and holes, was searched.", "structures_and_vibrations": "B3LYP-D4 in PySCF, in a C-PCM continuum of water with SMD's radii (but at least 2 Å for metals), then converged the lowest candidates, followed each saddle downhill to both its ends by relaxations in short steps, and gave the vibrations, by differences of its forces. Its basis is def2-SVP on H to F, and def2-TZVP on heavier atoms without the main groups' f functions, with diffuse functions on N, chalcogens and halogens. Every structure, vibration and energy here is from DFT or beyond. ", "energies": "Final energies are single points by PySCF, in the def2-TZVPD basis with density fitting, in SMD's continuum of water at 25 °C, with SMD18's radii for Br and I and at least 2 Å for each metal. Elements past Kr have def2's scalar-relativistic core potentials, and there is no other relativity, no spin–orbit coupling and no counterpoise correction. The second continuum is C-PCM, with 1.2 times the van der Waals radii (1.32 Å for H, and at least 2.4 Å for metals) and no surface tensions. The values in a vacuum are on the same structures. There most ions with two or more negative charges don't bind their last electrons, which only the basis holds in. CCSD(T) is a composite estimate of its basis limit in a vacuum, with ωB97M-V's solvation energy added: Hartree–Fock in quadruple zeta, MP2's correlation extrapolated from triple and quadruple zeta (both by PySCF), and Psi4's DLPNO-CCSD(T) less its local MP2 in triple zeta, with its normal cut-offs, but for a tight one on pairs and looser ones on triples. The bases are jun-cc-pV(n+d)Z for H, B to F and Al to Cl, cc-pwCVnZ for the d block, and aug-cc-pwCVnZ less its highest diffuse shell for the heavier p block, with core potentials from Cu on. The d block's outer cores and the heavier p block's d shells are correlated, and other cores are frozen. On 14 small reactions of ours, the local approximation was 0.014 eV (0.6% of their mean size) from canonical CCSD(T) on average, and at most 0.04 eV (3%), and bound every complex a little too weakly.", "charges_and_bond_orders": "Charges, Wiberg's bond orders (both in intrinsic atomic orbitals) and frontier levels are ωB97M-V's in SMD. Atoms are numbered by their lines in that point's own structure, and angles are in degrees.", "free_energies": "A free energy adds to each method's energy the zero-point and thermal terms of a rigid rotor and harmonic oscillator, with Grimme's free-rotor entropy for soft modes, at 1 mol/L. Each state is the lowest arrangement that was found for it, with no symmetry number or entropy of conformers, so values are for one bond. Changes of conformer and of hydrogen bonds, the moves of protons away from an intermediate's centre or within the reactants' and products' complexes, and a metal's uptake of water are all taken to be fast.", "barriers_and_rates": "The barrier is the largest rise in free energy along the path, from the separate reactants, their complex, or any intermediate that is reached before that rise's top. B3LYP-D4, with estimated thermal terms, judges which minima off the path are so reached. But where such a minimum seemed deep enough to raise the barrier, and its way in lay within about 30 kJ/mol of that top, ωB97M-V at 25 °C settles it for all methods. Every method's barrier is along the path that is lowest by ωB97M-V, which needn't be its own lowest. Rates are Eyring's, with no tunnelling or recrossing. The continuum is that of pure water at 25 °C at every temperature, which is a rough stand-in for a hot or concentrated bath, and its own entropy is counted in the energy. Bringing molecules together costs a gas's entropy here, so a barrier from the separate reactants probably grows too fast with temperature, by roughly 15 kJ/mol in 100 K, and these rates give no reliable activation energy."}, "known_errors": "These calculations missed their check against measurements, in every method. On 31 measured rates of molecules in water, ωB97M-V's barriers are 13 kJ/mol (17%) off on average, which is over a hundredfold in rate. It orders 49 of 53 clearly different pairs of molecules' rates rightly, but its differences are about as far off as the measured ones are large. Against 19 etch rates of Si, Ge and their compounds, each taken as one site's barrier, it's 27 kJ/mol (30%) off, and orders only 16 of 21 clear pairs rightly, so it doesn't predict selectivities. Its 22 activation energies are 30 kJ/mol (51%) too low on average. No molecule tested an oxidation, fluoride's attack on Si, or any bond of Si or Ge but Si–O, and nothing tested HfO₂, ZrO₂, a low-k film or any III–V compound but AlN. For Si–Si and Si–H bonds, ωB97M-V's barriers are 4 kJ/mol (5%) off on average against five etch rates of silicon, in baths with no oxidant. In our own tests, three new searches in place of the one, with an earlier and less thorough way of following them up, moved 102 barriers by 4 kJ/mol (6%) on average, 13 of them by over 10, and by at most 26. Converging and vibrating the structures again in a triple-zeta basis on every atom moved 21 smaller cases' barriers by 1.2 kJ/mol (1.4%) on average, and by at most 4. The forces leave out the grid's response. Adding it, on a finer grid, moved 34 structures' free energies by 0.3 kJ/mol on average (0.4% of a typical barrier), and by at most 3.", "separate_reactants": {"about": "The zero of every level is the cluster alone at 1 mol/L, and the etchant together with its waters at 1 mol/L, each in the continuum.", "cluster": {"centre": "Si2", "centre's_charge": 1.24, "centre's_neighbours": [{"atoms": "Si2–H6", "group": "H, which leaves", "length_ang": 1.486, "bond_order": 0.87, "charge": -0.21}, {"atoms": "Si2–O1", "group": "OH", "length_ang": 1.658, "bond_order": 0.75, "charge": -0.92, "hydrogen_bonds_accepted": 0, "angle_from_the_leaving_atom": 109}, {"atoms": "Si2–O3", "group": "OH", "length_ang": 1.658, "bond_order": 0.75, "charge": -0.92, "hydrogen_bonds_accepted": 0, "angle_from_the_leaving_atom": 109}, {"atoms": "Si2–Si4", "group": "SiH₃", "length_ang": 2.342, "bond_order": 0.96, "charge": 0.35, "angle_from_the_leaving_atom": 115}], "highest_filled_eV": -10.141, "lowest_empty_eV": 0.832}, "etchant_with_its_waters": {"molecules": "F⁻ + 3 H₂O", "highest_filled_eV": -11.043, "imaginary_modes_counted_as_real_per_cm": ["44i"]}}, "mechanism": "associative: the centre takes a new group, and the bond breaks afterwards", "lowest_path_found": [{"point": "the reactants' complex", "molecules": "Si₂H₆O₂ + F⁻ + 3 H₂O", "free_energy_at_25_C_kJ_per_mol": {"ωB97M-V": 15.4, "PBE0-D3(BJ)": 8.5, "r²SCAN-D4": 3.3, "LC-ωPBE-D3(BJ)": 20.0, "CCSD(T)": 19.3, "ωB97M-V in C-PCM": 9.8}, "energy_without_thermal_terms_by_ωB97M-V_kJ_per_mol": -59.0, "centre": "Si2", "centre's_charge": 1.25, "centre's_neighbours": [{"atoms": "Si2–H5", "group": "H, which leaves", "length_ang": 1.484, "bond_order": 0.89, "charge": -0.19}, {"atoms": "Si2–O1", "group": "OH", "length_ang": 1.649, "bond_order": 0.77, "charge": -0.94, "hydrogen_bonds_accepted": 0, "angle_from_the_leaving_atom": 105}, {"atoms": "Si2–O3", "group": "OH", "length_ang": 1.641, "bond_order": 0.79, "charge": -0.95, "hydrogen_bonds_accepted": 0, "angle_from_the_leaving_atom": 106}, {"atoms": "Si2–Si4", "group": "SiH₃", "length_ang": 2.359, "bond_order": 0.9, "charge": 0.28, "angle_from_the_leaving_atom": 110}]}, {"point": "saddle 1", "what": "Between the two ends of its descents, Si2–F6 forms.", "unstable_mode_per_cm": "60i", "that_mode_mostly_changes": ["Si2–F6"], "free_energy_at_25_C_kJ_per_mol": {"ωB97M-V": 32.5, "PBE0-D3(BJ)": 37.7, "r²SCAN-D4": 30.8, "LC-ωPBE-D3(BJ)": 41.1, "CCSD(T)": 38.4, "ωB97M-V in C-PCM": 32.0}, "energy_without_thermal_terms_by_ωB97M-V_kJ_per_mol": -38.7, "centre": "Si2", "centre's_charge": 1.26, "centre's_neighbours": [{"atoms": "Si2–H5", "group": "H, which leaves", "length_ang": 1.478, "bond_order": 0.86, "charge": -0.21}, {"atoms": "Si2–O1", "group": "OH", "length_ang": 1.702, "bond_order": 0.67, "charge": -0.94, "hydrogen_bonds_accepted": 0, "angle_from_the_leaving_atom": 97}, {"atoms": "Si2–O3", "group": "OH", "length_ang": 1.677, "bond_order": 0.7, "charge": -0.93, "hydrogen_bonds_accepted": 0, "angle_from_the_leaving_atom": 116}, {"atoms": "Si2–Si4", "group": "SiH₃", "length_ang": 2.345, "bond_order": 0.91, "charge": 0.29, "angle_from_the_leaving_atom": 119}, {"atoms": "Si2–F6", "group": "F", "length_ang": 2.229, "bond_order": 0.19, "charge": -0.66, "hydrogen_bonds_accepted": 2, "angle_from_the_leaving_atom": 79}]}, {"point": "intermediate 1", "what": "an adduct", "molecules": "Si₂H₆O₂F⁻ + 3 H₂O", "free_energy_at_25_C_kJ_per_mol": {"ωB97M-V": 25.5, "PBE0-D3(BJ)": 30.1, "r²SCAN-D4": 24.6, "LC-ωPBE-D3(BJ)": 33.2, "CCSD(T)": 29.6, "ωB97M-V in C-PCM": 20.3}, "energy_without_thermal_terms_by_ωB97M-V_kJ_per_mol": -46.3, "centre": "Si2", "centre's_charge": 1.28, "centre's_neighbours": [{"atoms": "Si2–H5", "group": "H, which leaves", "length_ang": 1.491, "bond_order": 0.85, "charge": -0.23}, {"atoms": "Si2–O1", "group": "OH", "length_ang": 1.709, "bond_order": 0.66, "charge": -0.89, "hydrogen_bonds_accepted": 1, "angle_from_the_leaving_atom": 116}, {"atoms": "Si2–O3", "group": "OH", "length_ang": 1.793, "bond_order": 0.52, "charge": -0.88, "hydrogen_bonds_accepted": 2, "angle_from_the_leaving_atom": 93}, {"atoms": "Si2–Si4", "group": "SiH₃", "length_ang": 2.359, "bond_order": 0.9, "charge": 0.27, "angle_from_the_leaving_atom": 124}, {"atoms": "Si2–F6", "group": "F", "length_ang": 1.793, "bond_order": 0.42, "charge": -0.68, "hydrogen_bonds_accepted": 0, "angle_from_the_leaving_atom": 88}]}, {"point": "saddle 2", "what": "Between the two ends of its descents, Si2–H5 breaks.", "unstable_mode_per_cm": "209i", "that_mode_mostly_changes": ["Si2–H5"], "free_energy_at_25_C_kJ_per_mol": {"ωB97M-V": 64.7, "PBE0-D3(BJ)": 59.1, "r²SCAN-D4": 47.3, "LC-ωPBE-D3(BJ)": 76.5, "CCSD(T)": 73.9, "ωB97M-V in C-PCM": 54.5}, "energy_without_thermal_terms_by_ωB97M-V_kJ_per_mol": -2.7, "centre": "Si2", "centre's_charge": 1.54, "centre's_neighbours": [{"atoms": "Si2–H5", "group": "H, which leaves", "length_ang": 2.531, "bond_order": 0.12, "charge": -0.48}, {"atoms": "Si2–O1", "group": "OH", "length_ang": 1.644, "bond_order": 0.76, "charge": -0.94, "hydrogen_bonds_accepted": 0, "angle_from_the_leaving_atom": 85}, {"atoms": "Si2–O3", "group": "OH", "length_ang": 1.641, "bond_order": 0.76, "charge": -0.94, "hydrogen_bonds_accepted": 0, "angle_from_the_leaving_atom": 85}, {"atoms": "Si2–Si4", "group": "SiH₃", "length_ang": 2.326, "bond_order": 0.91, "charge": 0.28, "angle_from_the_leaving_atom": 66}, {"atoms": "Si2–F6", "group": "F", "length_ang": 1.646, "bond_order": 0.56, "charge": -0.62, "hydrogen_bonds_accepted": 0, "angle_from_the_leaving_atom": 172}]}, {"point": "intermediate 2", "what": "an intermediate with the bond broken and a new group on the centre", "molecules": "Si₂H₅O₂F + H⁻ + 3 H₂O", "free_energy_at_25_C_kJ_per_mol": {"ωB97M-V": 60.5, "PBE0-D3(BJ)": 55.5, "r²SCAN-D4": 41.7, "LC-ωPBE-D3(BJ)": 72.8, "CCSD(T)": 69.9, "ωB97M-V in C-PCM": 47.3}, "energy_without_thermal_terms_by_ωB97M-V_kJ_per_mol": -2.4, "centre": "Si2", "centre's_charge": 1.61, "centre's_neighbours": [{"atoms": "Si2–H5", "group": "H, which leaves", "length_ang": 3.775, "bond_order": 0, "charge": -0.6}, {"atoms": "Si2–O1", "group": "OH", "length_ang": 1.631, "bond_order": 0.78, "charge": -0.95, "hydrogen_bonds_accepted": 0, "angle_from_the_leaving_atom": 79}, {"atoms": "Si2–O3", "group": "OH", "length_ang": 1.629, "bond_order": 0.78, "charge": -0.95, "hydrogen_bonds_accepted": 0, "angle_from_the_leaving_atom": 79}, {"atoms": "Si2–Si4", "group": "SiH₃", "length_ang": 2.35, "bond_order": 0.89, "charge": 0.27, "angle_from_the_leaving_atom": 67}, {"atoms": "Si2–F6", "group": "F", "length_ang": 1.626, "bond_order": 0.61, "charge": -0.6, "hydrogen_bonds_accepted": 0, "angle_from_the_leaving_atom": 175}]}, {"point": "saddle 3", "what": "Between the two ends of its descents, H11 moves from O3 to H5.", "unstable_mode_per_cm": "282i", "that_mode_mostly_changes": ["H5–H11"], "free_energy_at_25_C_kJ_per_mol": {"ωB97M-V": 68.2, "PBE0-D3(BJ)": 65.5, "r²SCAN-D4": 52.5, "LC-ωPBE-D3(BJ)": 80.4, "CCSD(T)": 79.0, "ωB97M-V in C-PCM": 57.5}, "energy_without_thermal_terms_by_ωB97M-V_kJ_per_mol": 8.0, "centre": "Si2", "centre's_charge": 1.55, "centre's_neighbours": [{"atoms": "Si2–H5", "group": "H, which leaves", "length_ang": 4.184, "bond_order": 0, "charge": -0.63}, {"atoms": "Si2–O1", "group": "OH", "length_ang": 1.621, "bond_order": 0.83, "charge": -0.94, "hydrogen_bonds_accepted": 0, "angle_from_the_leaving_atom": 68}, {"atoms": "Si2–O3", "group": "OH", "length_ang": 1.639, "bond_order": 0.78, "charge": -0.91, "hydrogen_bonds_accepted": 0, "angle_from_the_leaving_atom": 51}, {"atoms": "Si2–Si4", "group": "SiH₃", "length_ang": 2.333, "bond_order": 0.93, "charge": 0.34, "angle_from_the_leaving_atom": 148}, {"atoms": "Si2–F6", "group": "F", "length_ang": 1.64, "bond_order": 0.58, "charge": -0.59, "hydrogen_bonds_accepted": 0, "angle_from_the_leaving_atom": 102}], "other_changing_bonds": [{"atoms": "H5–H11", "length_ang": 2.52, "bond_order": 0}]}, {"point": "the products' complex", "molecules": "Si₂H₄O₂F⁻ + H₂ + 3 H₂O", "free_energy_at_25_C_kJ_per_mol": {"ωB97M-V": -65.2, "PBE0-D3(BJ)": -60.3, "r²SCAN-D4": -77.1, "LC-ωPBE-D3(BJ)": -54.5, "CCSD(T)": -66.3, "ωB97M-V in C-PCM": -70.6}, "energy_without_thermal_terms_by_ωB97M-V_kJ_per_mol": -108.5, "centre": "Si2", "centre's_charge": 1.57, "centre's_neighbours": [{"atoms": "Si2–H5", "group": "H₂, which leaves", "length_ang": 4.195, "bond_order": 0, "charge": 0.01}, {"atoms": "Si2–O1", "group": "O", "length_ang": 1.583, "bond_order": 1.0, "charge": -1.08, "hydrogen_bonds_accepted": 2}, {"atoms": "Si2–O3", "group": "OH", "length_ang": 1.652, "bond_order": 0.73, "charge": -0.95, "hydrogen_bonds_accepted": 0}, {"atoms": "Si2–Si4", "group": "SiH₃", "length_ang": 2.348, "bond_order": 0.87, "charge": 0.23}, {"atoms": "Si2–F6", "group": "F", "length_ang": 1.648, "bond_order": 0.56, "charge": -0.61, "hydrogen_bonds_accepted": 0}]}], "barrier": {"at_25_C_kJ_per_mol": {"ωB97M-V": 68.2, "PBE0-D3(BJ)": 65.5, "r²SCAN-D4": 52.5, "LC-ωPBE-D3(BJ)": 80.4, "CCSD(T)": 79.0, "ωB97M-V in C-PCM": 57.5}, "range_over_the_methods_kJ_per_mol": 27.9, "that_range_as_percent_of_ωB97M-V's_barrier": 41, "by_ωB97M-V_it_runs": "from the separate reactants to saddle 3", "its_parts_by_ωB97M-V_kJ_per_mol": {"energy_in_a_vacuum": -72.8, "the_continuum": 80.8, "zero_point_energy": 0.7, "thermal_enthalpy": -5.2, "minus_T_times_entropy": 64.8}, "the_same_rise_by_the_structures'_B3LYP-D4_kJ_per_mol": 84.3}, "rates": [{"celsius": 25, "barrier_by_ωB97M-V_kJ_per_mol": 68.2, "log10_of_the_rate_per_second_with_1_mol_per_L_of_etchant": {"ωB97M-V": 0.8, "PBE0-D3(BJ)": 1.3, "r²SCAN-D4": 3.6, "LC-ωPBE-D3(BJ)": -1.3, "CCSD(T)": -1.0, "ωB97M-V in C-PCM": 2.7}, "log10_of_the_dilute_rate_constant_from_the_separate_reactants_by_ωB97M-V_L_per_mol_s": 0.8}, {"celsius": 80, "barrier_by_ωB97M-V_kJ_per_mol": 79.8, "log10_of_the_rate_per_second_with_1_mol_per_L_of_etchant": {"ωB97M-V": 1.1, "PBE0-D3(BJ)": 1.5, "r²SCAN-D4": 3.4, "LC-ωPBE-D3(BJ)": -0.7, "CCSD(T)": -0.5, "ωB97M-V in C-PCM": 2.6}}], "another_path": {"mechanism": "associative: the centre takes a new group, and the bond breaks afterwards", "points": ["the reactants' complex", "saddle 1", "intermediate 1", {"point": "saddle 4", "what": "Between the two ends of its descents, Si2–H5 breaks and H19 moves from O9 to H5.", "unstable_mode_per_cm": "983i", "that_mode_mostly_changes": ["O9–H19", "H5–H19"], "free_energy_at_25_C_kJ_per_mol": {"ωB97M-V": 71.5, "PBE0-D3(BJ)": 60.9, "r²SCAN-D4": 42.5, "LC-ωPBE-D3(BJ)": 80.9, "CCSD(T)": 80.1, "ωB97M-V in C-PCM": 61.2}, "energy_without_thermal_terms_by_ωB97M-V_kJ_per_mol": 9.0, "centre": "Si2", "centre's_charge": 1.5, "centre's_neighbours": [{"atoms": "Si2–H5", "group": "H₂, which leaves", "length_ang": 2.028, "bond_order": 0.22, "charge": -0.33}, {"atoms": "Si2–O1", "group": "OH", "length_ang": 1.65, "bond_order": 0.75, "charge": -0.94, "hydrogen_bonds_accepted": 0, "angle_from_the_leaving_atom": 88}, {"atoms": "Si2–O3", "group": "OH", "length_ang": 1.65, "bond_order": 0.75, "charge": -0.94, "hydrogen_bonds_accepted": 0, "angle_from_the_leaving_atom": 88}, {"atoms": "Si2–Si4", "group": "SiH₃", "length_ang": 2.33, "bond_order": 0.9, "charge": 0.28, "angle_from_the_leaving_atom": 72}, {"atoms": "Si2–F6", "group": "F", "length_ang": 1.673, "bond_order": 0.52, "charge": -0.64, "hydrogen_bonds_accepted": 0, "angle_from_the_leaving_atom": 172}], "other_changing_bonds": [{"atoms": "H5–H19", "length_ang": 1.006, "bond_order": 0.46}, {"atoms": "O9–H19", "length_ang": 1.245, "bond_order": 0.41}]}, "the products' complex"], "barrier_at_25_C_kJ_per_mol": {"ωB97M-V": 71.5, "PBE0-D3(BJ)": 60.9, "r²SCAN-D4": 42.5, "LC-ωPBE-D3(BJ)": 80.9, "CCSD(T)": 80.1, "ωB97M-V in C-PCM": 61.2}}, "net_reaction": {"about": "That bond's reaction with the neutral reagent, between separate molecules in the continuum with no explicit water, each at 1 mol/L but for water, which is pure. Against eight measured equilibria, ωB97M-V's net reactions are 28 kJ/mol (109%) too favourable for the four in which HF replaces a borate's OH, and 6 (47%) off on average for the rest. Against the NBS tables (Wagman et al., J. Phys. Chem. Ref. Data 11, Suppl. 2, 1982), ωB97M-V in SMD hydrates a lone HF 14 kJ/mol (43%) too weakly, and a water 4 kJ/mol (16%) too strongly, which by itself makes the side with HF too high.", "smiles": "F + O[SiH](O)[SiH3] >> O[Si](O)(F)[SiH3] + [H][H]", "free_energy_at_25_C_kJ_per_mol": {"ωB97M-V": -126.9, "PBE0-D3(BJ)": -117.9, "r²SCAN-D4": -134.8, "LC-ωPBE-D3(BJ)": -121.4, "CCSD(T)": -125.4, "ωB97M-V in C-PCM": -131.7}, "energy_without_thermal_terms_by_ωB97M-V_kJ_per_mol": -123.4}, "starts_in_the_search": 9231, "series": ["Si–H, with OH or SiH₃ on the centre, in which what changes is the number of SiH₃ groups on the centre", "Si(SiH₃)–H, with H or OH on the centre, in which what changes is the number of OH groups on the centre", "Si(SiH₃)(OH)₂–H with each etchant"], "structures_ang": {"the separate cluster": ["O -0.580 -1.739 -0.447", "Si -0.658 -0.163 0.062", "O -0.784 -0.036 1.710", "Si 1.394 0.815 -0.506", "H -1.400 -2.255 -0.507", "H -1.851 0.473 -0.554", "H -1.647 -0.178 2.130", "H 1.439 2.221 -0.027", "H 2.509 0.057 0.121", "H 1.578 0.806 -1.981"], "the reactants' complex": ["O 0.882 1.844 0.673", "Si -0.143 1.096 1.725", "O -1.622 0.777 1.088", "Si 0.844 -0.861 2.598", "H -0.368 2.075 2.818", "F -1.855 -0.688 -0.956", "O 1.376 0.660 -1.679", "O -1.181 1.198 -2.627", "O 0.401 -1.920 -1.321", "H 1.115 1.382 -0.182", "H -1.712 0.162 0.288", "H 1.100 -1.892 1.555", "H 2.149 -0.551 3.247", "H -0.034 -1.480 3.631", "H 0.553 0.954 -2.137", "H 1.201 -0.300 -1.531", "H -1.371 0.907 -3.531", "H -1.509 0.462 -2.038", "H 0.666 -2.317 -0.479", "H -0.492 -1.507 -1.144"], "saddle 1": ["O -2.847 -1.072 -2.159", "Si -1.745 -0.239 -1.166", "O -1.584 1.175 -2.052", "Si 0.166 -1.597 -1.104", "H -2.607 -0.163 0.032", "F -0.412 0.874 0.231", "O 2.075 1.674 0.079", "O 2.476 0.409 2.579", "O -0.302 -0.117 2.644", "H -2.528 -1.342 -3.032", "H -0.976 1.796 -1.621", "H 0.418 -2.121 0.267", "H 1.381 -0.847 -1.528", "H 0.065 -2.787 -2.002", "H 1.125 1.380 0.079", "H 2.486 1.171 -0.640", "H 2.465 0.863 1.708", "H 1.529 0.184 2.718", "H -0.783 0.484 3.232", "H -0.405 0.273 1.734"], "intermediate 1": ["O -1.141 -1.539 0.895", "Si -1.434 -0.024 0.159", "O -0.146 0.749 1.137", "Si -0.340 0.506 -1.862", "H -2.508 0.805 0.778", "F -2.686 -0.790 -0.872", "O 0.336 3.390 0.623", "O 2.422 -0.207 0.813", "O 1.276 -2.762 0.385", "H -1.781 -2.207 0.605", "H -0.311 0.719 2.093", "H 0.938 1.266 -1.752", "H -0.022 -0.749 -2.609", "H -1.226 1.302 -2.763", "H 0.170 2.430 0.799", "H 1.075 3.398 -0.002", "H 1.531 0.200 0.935", "H 2.199 -1.145 0.631", "H 1.253 -2.995 -0.555", "H 0.396 -2.347 0.561"], "saddle 2": ["O 0.036 0.401 -2.046", "Si -0.303 1.592 -0.964", "O 0.923 1.965 0.062", "Si -2.453 1.599 -0.074", "H -0.768 -0.313 0.637", "F -0.226 2.895 -1.967", "O 2.663 -1.992 0.508", "O 1.299 0.039 1.943", "O 0.211 -1.986 -0.725", "H 1.897 -0.639 1.557", "H 1.154 1.317 0.777", "H -2.422 1.737 1.404", "H -3.267 2.751 -0.586", "H -3.193 0.369 -0.453", "H 2.812 -2.804 1.017", "H 1.808 -2.140 0.035", "H 0.096 -0.525 -1.710", "H 0.407 -0.198 1.538", "H -0.273 -1.350 -0.060", "H -0.403 -2.717 -0.892"], "intermediate 2": ["O 0.159 0.375 -1.929", "Si -0.190 1.683 -1.018", "O 0.908 1.998 0.143", "Si -2.406 1.687 -0.235", "H -0.917 -1.101 1.426", "F -0.023 2.927 -2.051", "O 2.655 -1.755 0.211", "O 1.257 0.046 1.885", "O 0.040 -1.922 -0.599", "H 1.874 -0.559 1.415", "H 1.070 1.288 0.841", "H -2.446 1.880 1.237", "H -3.164 2.800 -0.870", "H -3.085 0.411 -0.575", "H 2.965 -2.565 0.642", "H 1.758 -1.977 -0.140", "H 0.093 -0.527 -1.499", "H 0.363 -0.416 1.774", "H -0.425 -1.612 0.285", "H -0.486 -2.662 -0.940"], "saddle 3": ["O -1.145 -0.060 -1.444", "Si -1.460 0.079 0.139", "O -0.562 1.218 0.904", "Si -3.722 0.495 0.531", "H 2.302 1.607 -0.873", "F -1.068 -1.352 0.839", "O 1.803 -2.096 0.140", "O 2.556 0.315 1.168", "O 1.372 -0.351 -2.065", "H -0.181 -0.167 -1.747", "H 0.397 1.278 0.743", "H -4.534 -0.616 -0.027", "H -4.119 1.767 -0.124", "H -3.971 0.596 1.991", "H 2.126 -1.277 0.595", "H 0.883 -2.185 0.436", "H 2.512 0.885 0.315", "H 3.442 0.466 1.533", "H 1.591 -1.074 -1.436", "H 1.777 0.471 -1.618"], "the products' complex": ["O 0.259 -0.560 -1.370", "Si -0.308 -1.573 -0.294", "O 0.641 -1.808 1.037", "Si -2.505 -1.094 0.385", "H 0.009 2.426 0.934", "F -0.401 -3.103 -0.901", "O 2.409 0.870 -0.934", "O 2.310 0.236 1.702", "O -1.220 1.561 -2.013", "H -1.192 2.112 -1.218", "H 1.221 -1.057 1.328", "H -3.035 -2.121 1.326", "H -3.444 -1.025 -0.769", "H -2.566 0.219 1.086", "H 1.604 0.296 -1.144", "H 3.153 0.442 -1.382", "H 2.428 0.554 0.769", "H 1.841 0.954 2.154", "H -0.670 0.759 -1.773", "H -0.535 1.913 1.078"], "saddle 4": ["O -1.485 -1.306 -0.633", "Si -0.221 -1.608 0.384", "O 1.287 -1.585 -0.283", "Si -0.463 -1.137 2.653", "H -0.055 0.397 0.643", "F -0.390 -3.272 0.389", "O -1.997 1.149 -1.740", "O 2.571 0.696 -1.090", "O 0.315 2.073 -0.811", "H -1.645 -0.394 -0.980", "H 1.716 -0.730 -0.533", "H -1.614 -0.213 2.847", "H 0.760 -0.449 3.150", "H -0.695 -2.311 3.552", "H -1.963 1.072 -2.706", "H -1.153 1.616 -1.481", "H 1.795 1.324 -1.062", "H 2.804 0.615 -2.028", "H 0.109 1.170 0.020", "H 0.322 2.893 -0.292"]}, "run_times": ["search by a learned potential (OrbMol-v2) plus a model of solvation, 2 runs (10 to 20 atoms): 170 to 988 s each on 16 vCPUs (Intel Xeon).", "convergence of saddles, with the descents to their ends, by B3LYP-D4 in C-PCM water, in PySCF, 4 runs (20 atoms): 405 to 574 s each on 8 vCPUs (AMD EPYC).", "relaxation of the lowest candidates by B3LYP-D4 in C-PCM water, in PySCF, 5 runs (20 atoms): 42 to 1,381 s each on 8 vCPUs (AMD EPYC).", "vibrations by B3LYP-D4 in C-PCM water, in PySCF, 8 runs (20 atoms): 256 to 381 s each on 16 vCPUs (AMD EPYC, Intel Xeon).", "search by a learned potential (OrbMol-v2) plus a model of solvation, 4 runs (2 to 10 atoms): 11 to 263 s each on 4 vCPUs (AMD EPYC).", "relaxation of the lowest candidates by B3LYP-D4 in C-PCM water, in PySCF, 5 runs (2 to 10 atoms): 12 to 149 s each on 4 vCPUs (AMD EPYC, Intel Xeon).", "vibrations by B3LYP-D4 in C-PCM water, in PySCF, 5 runs (2 to 10 atoms): 4 to 159 s each on 4 vCPUs (AMD EPYC, Intel Xeon).", "def2-TZVPD single points in PySCF, in four functionals in SMD water, and in ωB97M-V also in C-PCM and a vacuum, 13 runs (2 to 20 atoms): 5 to 591 s each on 4 vCPUs (AMD EPYC, Intel Xeon)."]}